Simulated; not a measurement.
{"formula": "BaSn2F6", "space_group": "C2/c", "property": "orbital make-up of the electronic states", "method": {"name": "r²SCAN, with Löwdin's projections of the states", "program": "our DFT code", "known_error": "In our tests on 61 crystals, our DFT code and VASP agreed within 0.05 eV on a centre and 1 point on a share nine times in ten, but another choice of orbitals often changes a share by 10 to 60% of itself, and typically moves a centre by 0.1 eV, or by 0.3 for an early metal's d and 0.7 for a metal's p."}, "notes": ["Our DFT code projects the states on free atoms' orbitals, made orthogonal by Löwdin's method, and our own script averages over energy, so counts and shares are approximate.", "A shell's centre is the mean energy of the middle 80% of its filled states, over all its element's atoms, and its marks are the means around their 10% and 90% points. Its count includes its share of the bonds, so a formally empty shell has one too.", "What a shell has below the lowest energy that is counted, as in the 2s bands of N, O and F, is left out, so its count can be short.", "Energies are from the valence-band top, and states are counted down to −12 eV, or −17 for Ba 5p and Sn 5s. A shell may have gaps between its marks, so its centre is a mean and needn't be a level. Weight in a distant band can pull a mark far out, and the centre too.", "The shares of the highest filled and the lowest empty state are means over any states that are degenerate with them. Those within 0.3 eV can differ, since a flatter band nearby can outweigh that state.", "The rest of the states lies in shells that aren't named, such as most elements' outer s, or in no orbital, as between the atoms. Most metals' empty p shells aren't projected on, so their neighbours' counts and shares take in part of that weight.", "The empty d shell of Ba is projected on for the shares, and not for the counts.", "The d shell of Ba is wide enough to take in part of the neighbours' states, so its weight in the filled states can be too high.", "These states are calculated without spin–orbit coupling, which would split Ba 5p and Sn 5p.", "The remaining notes are on the crystal's structure and ground state.", "The gap of a halide in r²SCAN is typically 25 to 35% too narrow, by our tests."], "structure": {"cell": {"a": 11.524, "b": 9.323, "c": 7.519, "beta": 129.46}, "sites": [["Ba", "4e", 0, 0.1535, 0.25], ["Sn", "8f", 0.1652, 0.4007, 0.0291], ["F", "8f", 0.112, 0.0768, 0.6885], ["F", "8f", 0.1938, 0.3906, 0.4365], ["F", "8f", 0.2481, 0.1611, 0.1347]], "relaxed_in": "r²SCAN", "starting_structure": "a calculated one from the Alexandria database"}, "values": {"filled_shells": {"Ba 5p": {"electrons_per_atom": 5.9, "centre_eV": -11.43, "lower_mark_eV": -11.5, "upper_mark_eV": -10.6}, "Sn 5s": {"electrons_per_atom": 1.6, "centre_eV": -3.72, "lower_mark_eV": -7.5, "upper_mark_eV": -0.3}, "Sn 5p": {"electrons_per_atom": 1.0, "centre_eV": -3.59, "lower_mark_eV": -5.6, "upper_mark_eV": -0.5}, "F 2p": {"electrons_per_atom": 5.7, "centre_eV": -4.13, "lower_mark_eV": -5.9, "upper_mark_eV": -3.1}}, "shares_within_0.3_eV_of_the_valence_band_top_percent": {"Sn 5s": 50, "F 2p": 28, "Sn 5p": 17, "Ba 5d": 2, "the rest": 3}, "shares_within_0.3_eV_of_the_conduction_band_bottom_percent": {"Sn 5p": 69, "F 2p": 10, "Ba 5d": 5, "Sn 5s": 3, "the rest": 13}, "shares_of_the_highest_filled_state_percent": {"Sn 5s": 50, "F 2p": 27, "Sn 5p": 17, "Ba 5d": 5, "the rest": 2}, "shares_of_the_lowest_empty_state_percent": {"Sn 5p": 63, "F 2p": 11, "Ba 5d": 11, "Sn 5s": 2, "the rest": 13}}, "ground_state": {"method": "r²SCAN", "program": "our DFT code", "energy_above_hull_meV_per_atom": 30, "magnetic_order": "none"}, "notes_on_the_results": {"notes": ["The highest energy at which Ba 5p holds most of the states is −11.26 eV, and the next band begins 3.55 eV above that.", "The remaining notes are on the crystal's structure and ground state.", "Another structure of this formula, one built by analogy in space group P-1, lies 24 meV per atom below the crystal."]}, "run_times": {"this_property": ["Our DFT code, r²SCAN single point with density of states, 2 runs (18 atoms, 5×5×5 k-mesh, 10×10×10 k-mesh for the density of states): 49 to 58 s each on 16 vCPUs (AMD EPYC).", "Of these, the runs added for the analysis of the shells (methods run: r²SCAN) used 13 vCPU-minutes.", "Of these, the runs added for the analysis of the band edges (methods run: r²SCAN) used 15 vCPU-minutes.", "A calculation may also rest on runs that weren't added for it."]}}